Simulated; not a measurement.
{"material": "amorphous SiO₂/largely crystalline HfO₂ with an oxide layer of 50% Ag and 50% Y, at 10.9×10¹⁴ cations/cm²", "family": "thinner and thicker dipole layers between amorphous silica and largely crystalline hafnia", "design": {"dopant": "Ag", "codopant": "Y", "share": 50, "cations": 12}, "added_cations_1e14_per_cm2": {"Ag": 5.44, "Y": 5.44}, "method": "Learned potentials made this structure. NEP89 quenched the two films, and PET-MAD relaxed them, and then, with every mass set to 25 u, melted the middle of the stack at 5000 K, held it at 3200 K for 4.5 ps, cooled it to 1400 K in 9 ps and then to 100 K, and relaxed it. r²SCAN at 500 eV (PAW, Γ point, dipole correction) then relaxed it for up to 12 steps, towards 0.12 eV/Å. Atoms tagged 0 stayed where the potentials put them, and those tagged 2 moved as one body. The undoped stacks' and crystalline oxides' values were calculated beforehand in the DFT code, with the same PAW files. A threshold shift is the vacuum step of a blank, which is the same stack with a layer of HfO₂, less this stack's. The blank's layer has as many cations as this one. What HSE06 adds to the blank is taken from a blank with eight. No cell was tested for whether bonds still join the silica to the hafnia.", "check_against_measurements": "At this dose the method failed its check. With La, Al and Y, mean shifts from the blank were 0.37 V off, where predicting no shift gives 0.29, though the three came out in the measured order. From the stack with no layer, which wasn't the check's zero, they were 0.20 V off. The measured values were interpolated or scaled from other doses, and the other elements and quantities are unchecked at this one. No measured shift was compared for Ag. Measured with Y alone, in other stacks: −0.14 V for 0.1 nm of its oxide, and −0.22 V for 0.7 nm (Zheng et al., IEEE Transactions on Electron Devices, 2022).", "limits": "There is no silicon channel, gate metal or fixed charge, and the layer was put at the interface by hand. The potentials have no explicit long-range electrostatics. PET-MAD's energies favour large dipoles more than r²SCAN's do, so it probably exaggerates differences between layers. The slab's free faces can set its gap. The melt's height is fixed by an assumed volume for each oxide, which the added thickness mostly repeats.", "note": "This is one small glass. Its step scatters from glass to glass by 0.6 to 1.2 V, depending on the layer, so only the mean of many is a prediction. A state's shares are as the DFT code divides it among the atoms, and another division would give other shares.", "zero_of_the_shifts": "The blank only adds HfO₂ to HfO₂, which should shift nothing, yet its vacuum step lies 0.41 ± 0.05 V from that of the stack with no layer, for an unknown cause. So the zero of these shifts is unsure by about that much, and those from the blank were mostly more negative than the measured ones.", "threshold_shift_of_all_cells_V": {"mean": -1.019, "standard_error": 0.088, "cells": 117, "mean_from_the_stack_with_no_layer": -0.579}, "r2SCAN": {"vacuum_step_hafnia_less_silica_eV": -0.577, "slab_gap_eV": 3.001, "highest_filled_state_shares": {"O": 0.42, "Si": 0.0, "Hf": 0.03, "Y": 0.0, "Ag": 0.55}, "lowest_empty_state_shares": {"O": 0.47, "Si": 0.02, "Hf": 0.07, "Y": 0.04, "Ag": 0.39}, "threshold_shift_V": -0.675, "largest_force_left_eV_per_angstrom": 0.093, "dopants": {"Ag": {"effective_coordination_number": 3.36, "oxygen_bond_angstrom": 2.294, "share_of_its_oxygens_on_Si": 0.65, "share_of_its_oxygens_on_Hf": 0.41}, "Y": {"effective_coordination_number": 5.3, "oxygen_bond_angstrom": 2.262, "share_of_its_oxygens_on_Si": 0.39, "share_of_its_oxygens_on_Hf": 0.68}}, "Si_O_Si_bridges": 41, "oxygens_on_one_Si": 14, "O_O_bonds": 0}, "structure_from_the_learned_potentials": {"cell_angstrom": [10.5, 10.5, 30.0], "elements": "O O O O Si O O Si Si Si O O Si O O O O Si Si O O O O O Si Si O Si O O O O O Si Si Si O Si Si Si Si O O O O O O Si O O O O O O O O O O Si Si Si O O Si O O Si O O O Si O O O Hf O O Hf O O O Hf O O Hf O Hf Hf O O O O Hf Hf Hf O O O Hf Hf O O O O O O O Hf Hf Hf Hf O O Hf Hf O O O O Hf O O Hf Hf O Hf O Hf O O O Hf O O O O O O Hf O O O O O Y Ag Y O O O O Y Ag Y O O O Ag Ag Ag Y O O O O O Y Ag", "tags": "010010111110011101101110100110101000000001110010011010100001000001101110212112121222212221121112211222222211111112221111121121121212121222221211111111111111111111111111", "positions_angstrom": [[6.782, 2.084, 7.639], [8.946, 8.544, 10.7], [2.41, 1.189, 8.437], [6.141, 0.869, 5.4], [0.84, 6.554, 12.475], [6.708, 7.78, 6.668], [5.572, 0.164, 16.747], [9.763, 2.758, 14.112], [10.254, 5.121, 9.95], [4.19, 10.434, 15.883], [0.798, 5.931, 10.922], [4.824, 8.987, 5.521], [7.979, 6.825, 7.086], [4.089, 0.879, 14.546], [4.519, 6.038, 10.206], [8.823, 5.778, 10.318], [10.348, 5.186, 8.321], [2.393, 0.563, 9.9], [8.254, 7.269, 9.978], [9.706, 1.882, 8.042], [1.321, 1.314, 10.814], [8.724, 9.787, 13.104], [6.686, 7.232, 10.285], [5.014, 4.557, 7.837], [4.797, 2.071, 10.741], [10.426, 5.354, 6.706], [1.465, 5.712, 6.254], [10.454, 2.127, 11.051], [2.091, 9.475, 9.525], [2.702, 5.34, 8.532], [10.387, 3.554, 10.334], [10.083, 3.88, 6.15], [10.126, 2.232, 12.591], [9.359, 0.531, 8.876], [7.016, 2.098, 6.026], [4.957, 0.007, 6.128], [5.346, 5.989, 5.578], [6.513, 0.741, 8.496], [1.21, 9.049, 8.16], [5.143, 7.518, 6.188], [9.977, 2.309, 6.495], [2.813, 0.351, 16.811], [9.729, 1.376, 15.023], [0.249, 8.086, 12.469], [9.336, 6.486, 6.211], [7.905, 10.429, 8.515], [3.778, 0.796, 10.647], [2.366, 6.455, 7.405], [0.948, 1.643, 6.161], [4.83, 8.07, 11.966], [6.102, 1.372, 9.969], [7.331, 5.355, 7.275], [8.219, 7.214, 12.76], [8.602, 1.874, 5.686], [4.23, 3.429, 10.009], [1.222, 7.476, 7.95], [6.362, 3.542, 5.626], [3.753, 7.246, 7.051], [2.174, 0.802, 6.841], [5.548, 6.726, 11.32], [5.979, 4.816, 6.556], [10.334, 9.829, 8.435], [5.356, 10.391, 7.725], [4.13, 4.898, 9.153], [1.809, 9.721, 6.812], [2.387, 6.656, 12.91], [5.282, 1.87, 13.969], [3.577, 0.885, 6.02], [9.347, 1.082, 10.402], [5.189, 3.193, 14.875], [9.152, 8.433, 12.34], [8.545, 7.534, 8.406], [7.678, 5.342, 22.774], [0.984, 1.546, 18.768], [2.427, 6.462, 23.07], [2.196, 6.708, 20.81], [1.142, 4.348, 17.169], [9.429, 1.21, 23.072], [0.22, 4.306, 19.616], [7.676, 7.869, 22.582], [0.284, 6.872, 18.634], [4.177, 3.878, 24.171], [4.168, 2.621, 22.587], [5.927, 7.834, 24.533], [2.426, 1.213, 23.072], [3.121, 5.501, 15.437], [5.929, 6.46, 23.065], [4.176, 9.127, 24.168], [2.43, 5.028, 24.6], [9.352, 5.548, 16.289], [7.887, 6.865, 18.547], [0.674, 7.868, 22.584], [4.975, 4.684, 16.192], [9.477, 4.436, 17.996], [1.073, 5.425, 15.381], [5.93, 5.026, 24.594], [0.675, 2.619, 22.589], [2.519, 1.291, 20.901], [4.226, 2.735, 20.525], [5.928, 1.21, 23.07], [9.428, 2.583, 24.542], [2.424, 7.835, 24.54], [5.927, 10.274, 24.597], [2.428, 10.276, 24.598], [4.176, 0.096, 22.778], [7.676, 2.618, 22.586], [9.421, 9.198, 20.482], [7.536, 2.683, 20.469], [7.818, 7.891, 20.408], [9.383, 7.571, 17.004], [2.63, 0.27, 19.032], [4.244, 9.585, 19.054], [2.613, 3.848, 20.319], [0.677, 9.124, 24.169], [7.678, 9.123, 24.167], [9.428, 10.273, 24.599], [0.657, 7.31, 15.963], [9.443, 9.66, 17.136], [6.163, 6.68, 20.756], [0.857, 2.703, 20.472], [9.386, 6.678, 21.008], [7.678, 0.094, 22.78], [0.498, 7.837, 20.415], [6.385, 5.428, 19.013], [9.426, 7.832, 24.536], [5.847, 0.344, 18.77], [7.506, 1.524, 18.866], [7.679, 3.876, 24.167], [4.374, 5.559, 18.161], [9.426, 5.026, 24.596], [0.044, 5.708, 13.59], [0.678, 3.875, 24.173], [4.112, 8.862, 15.428], [5.926, 2.586, 24.538], [8.186, 7.968, 15.495], [0.678, 0.092, 22.779], [0.679, 5.34, 22.78], [2.426, 2.585, 24.544], [9.429, 6.459, 23.067], [4.169, 7.87, 22.584], [5.882, 1.362, 20.915], [4.176, 5.344, 22.779], [5.784, 3.932, 20.318], [5.832, 6.122, 15.273], [0.815, 2.116, 16.528], [1.7, 9.006, 16.453], [4.256, 7.013, 13.99], [0.635, 3.431, 14.751], [6.609, 4.429, 17.307], [5.116, 2.238, 12.332], [4.211, 1.744, 18.805], [8.236, 10.204, 15.215], [4.339, 7.696, 17.409], [7.921, 5.834, 14.329], [9.449, 1.778, 20.833], [6.63, 0.954, 14.076], [1.308, 9.404, 19.405], [6.324, 9.504, 12.642], [7.728, 1.395, 12.115], [4.144, 7.827, 20.303], [9.388, 0.271, 19.002], [7.075, 9.425, 19.333], [5.77, 5.827, 12.617], [8.479, 3.687, 14.055], [9.488, 2.608, 17.483], [8.103, 4.336, 19.53], [2.102, 5.472, 18.939], [2.75, 7.992, 11.018]]}, "structure_after_r2SCAN": {"cell_angstrom": [10.5, 10.5, 30.0], "elements": "O O O O Si O O Si Si Si O O Si O O O O Si Si O O O O O Si Si O Si O O O O O Si Si Si O Si Si Si Si O O O O O O Si O O O O O O O O O O Si Si Si O O Si O O Si O O O Si O O O Hf O O Hf O O O Hf O O Hf O Hf Hf O O O O Hf Hf Hf O O O Hf Hf O O O O O O O Hf Hf Hf Hf O O Hf Hf O O O O Hf O O Hf Hf O Hf O Hf O O O Hf O O O O O O Hf O O O O O Y Ag Y O O O O Y Ag Y O O O Ag Ag Ag Y O O O O O Y Ag", "tags": "010010111110011101101110100110101000000001110010011010100001000001101110212112121222212221121112211222222211111112221111121121121212121222221211111111111111111111111111", "positions_angstrom": [[6.782, 2.084, 7.639], [9.03, 8.493, 10.698], [2.41, 1.189, 8.437], [6.141, 0.869, 5.4], [0.851, 6.456, 12.445], [6.708, 7.78, 6.668], [5.761, -0.146, 16.552], [9.714, 2.616, 14.084], [10.219, 5.088, 9.941], [4.337, 10.147, 15.729], [0.768, 5.917, 10.869], [4.824, 8.987, 5.521], [7.979, 6.825, 7.086], [4.173, 0.593, 14.398], [4.544, 6.063, 10.15], [8.771, 5.726, 10.272], [10.348, 5.186, 8.321], [2.402, 0.545, 9.889], [8.274, 7.255, 9.98], [9.706, 1.882, 8.042], [1.338, 1.311, 10.789], [8.741, 9.683, 13.119], [6.701, 7.294, 10.26], [5.014, 4.557, 7.837], [4.793, 2.058, 10.721], [10.426, 5.354, 6.706], [1.465, 5.712, 6.254], [10.46, 2.091, 11.049], [2.101, 9.459, 9.52], [2.702, 5.34, 8.532], [10.354, 3.527, 10.354], [10.083, 3.88, 6.15], [10.168, 2.097, 12.593], [9.359, 0.531, 8.876], [7.016, 2.098, 6.026], [4.957, 0.007, 6.128], [5.346, 5.989, 5.578], [6.513, 0.741, 8.496], [1.21, 9.049, 8.16], [5.143, 7.518, 6.188], [9.977, 2.309, 6.495], [2.997, 0.032, 16.684], [9.627, 1.269, 15.024], [0.288, 7.999, 12.507], [9.336, 6.486, 6.211], [7.905, 10.429, 8.515], [3.793, 0.768, 10.617], [2.366, 6.455, 7.405], [0.948, 1.643, 6.161], [4.845, 7.998, 11.975], [6.104, 1.378, 9.956], [7.331, 5.355, 7.275], [8.27, 7.104, 12.688], [8.602, 1.874, 5.686], [4.224, 3.426, 10.006], [1.222, 7.476, 7.95], [6.362, 3.542, 5.626], [3.753, 7.246, 7.051], [2.174, 0.802, 6.841], [5.583, 6.706, 11.268], [5.979, 4.816, 6.556], [10.334, 9.829, 8.435], [5.356, 10.391, 7.725], [4.13, 4.898, 9.153], [1.809, 9.721, 6.812], [2.404, 6.516, 12.849], [5.285, 1.7, 13.893], [3.577, 0.885, 6.02], [9.352, 1.057, 10.399], [5.105, 2.954, 14.862], [9.193, 8.352, 12.344], [8.545, 7.534, 8.406], [7.811, 4.936, 22.62], [1.064, 1.15, 18.624], [2.559, 6.055, 22.916], [2.329, 6.307, 20.684], [1.251, 4.14, 17.086], [9.561, 0.804, 22.918], [0.383, 3.996, 19.62], [7.809, 7.462, 22.428], [0.366, 6.457, 18.487], [4.309, 3.471, 24.016], [4.301, 2.215, 22.433], [6.06, 7.428, 24.379], [2.559, 0.806, 22.918], [3.159, 5.341, 15.394], [6.061, 6.054, 22.911], [4.309, 8.72, 24.014], [2.562, 4.621, 24.446], [9.479, 5.359, 16.188], [8.069, 6.454, 18.424], [0.806, 7.462, 22.43], [5.029, 4.474, 16.123], [9.627, 4.434, 18.069], [1.09, 5.234, 15.309], [6.063, 4.62, 24.44], [0.808, 2.212, 22.435], [2.643, 0.877, 20.736], [4.354, 2.294, 20.376], [6.06, 0.804, 22.916], [9.56, 2.176, 24.388], [2.557, 7.428, 24.386], [6.06, 9.868, 24.443], [2.561, 9.87, 24.444], [4.309, -0.311, 22.624], [7.809, 2.212, 22.432], [9.578, 8.793, 20.359], [7.672, 2.314, 20.309], [7.959, 7.503, 20.273], [9.45, 7.366, 16.855], [2.745, -0.111, 18.841], [4.395, 9.217, 18.859], [2.766, 3.41, 20.109], [0.809, 8.717, 24.015], [7.81, 8.716, 24.013], [9.56, 9.867, 24.444], [0.69, 7.167, 15.797], [9.535, 9.446, 16.997], [6.285, 6.323, 20.617], [0.977, 2.32, 20.322], [9.515, 6.281, 20.848], [7.81, -0.313, 22.626], [0.643, 7.435, 20.269], [6.469, 5.047, 18.919], [9.559, 7.425, 24.382], [6.002, -0.026, 18.613], [7.642, 1.175, 18.693], [7.811, 3.47, 24.013], [4.469, 5.228, 18.084], [9.559, 4.619, 24.442], [0.057, 5.549, 13.51], [0.81, 3.468, 24.019], [4.257, 8.59, 15.271], [6.059, 2.179, 24.384], [8.19, 7.768, 15.43], [0.81, -0.315, 22.625], [0.812, 4.934, 22.626], [2.558, 2.179, 24.39], [9.562, 6.053, 22.913], [4.301, 7.464, 22.43], [6.034, 0.945, 20.75], [4.309, 4.938, 22.625], [5.886, 3.518, 20.156], [5.889, 5.893, 15.18], [0.732, 1.969, 16.503], [1.784, 8.824, 16.215], [4.299, 6.775, 13.918], [0.588, 3.282, 14.709], [6.678, 4.16, 17.18], [5.092, 2.194, 12.309], [4.367, 1.331, 18.65], [8.185, 10.051, 15.208], [4.381, 7.411, 17.281], [7.969, 5.685, 14.239], [9.569, 1.398, 20.691], [6.677, 0.862, 13.975], [1.49, 8.964, 19.24], [6.282, 9.47, 12.628], [7.747, 1.36, 12.073], [4.246, 7.489, 20.153], [9.479, -0.118, 18.931], [7.277, 9.058, 19.152], [5.832, 5.726, 12.497], [8.434, 3.539, 13.938], [9.568, 2.594, 17.516], [8.199, 4.029, 19.496], [2.29, 5.09, 18.825], [2.744, 8.087, 11.14]]}, "run_times": ["melt and quench of 2 cells with the learned potential PET-MAD, 64 runs (168 atoms): 2,908 to 5,626 s each on 4 vCPUs (AMD EPYC, Intel Xeon).", "r²SCAN relaxation, 120 runs (168 atoms): 112 to 866 s each on 16 vCPUs (AMD EPYC, Intel Xeon).", "HSE06 single point, 4 runs (168 atoms): 666 to 1,757 s each on 16 vCPUs (AMD EPYC, Intel Xeon)."]}